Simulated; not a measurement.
{"formula": "Ta2BSb", "space_group": "P6_3/mmc", "property": "orbital make-up of the electronic states", "method": {"name": "r²SCAN, with Löwdin's projections of the states", "program": "our DFT code", "known_error": "In our tests on 61 crystals, our DFT code and VASP agreed within 0.05 eV on a centre and 1 point on a share nine times in ten, but another choice of orbitals often changes a share by 10 to 60% of itself, and typically moves a centre by 0.1 eV, or by 0.3 for an early metal's d and 0.7 for a metal's p."}, "notes": ["Our DFT code projects the states on free atoms' orbitals, made orthogonal by Löwdin's method, and our own script averages over energy, so counts and shares are approximate.", "A shell's centre is the mean energy of the middle 80% of its filled states, over all its element's atoms, and its marks are the means around their 10% and 90% points. Its count includes its share of the bonds, so a formally empty shell has one too.", "Energies are from the Fermi level, and states are counted down to −17 eV. A shell may have gaps between its marks, so its centre is a mean and needn't be a level. Weight in a distant band can pull a mark far out, and the centre too.", "Densities of states are of both spins, and are converged to about 5%, except beside narrow peaks and in dips. Those at the Fermi level are averaged over about 0.1 eV, so beside a steep edge they take in its tail.", "The rest of the states lies in shells that aren't named, such as most elements' outer s, or in no orbital, as between the atoms. Most metals' empty p shells aren't projected on, so their neighbours' counts and shares take in part of that weight.", "These states are calculated without spin–orbit coupling, which would split Sb 5p and Ta 5d."], "values": {"filled_shells": {"Ta 5d": {"electrons_per_atom": 4.0, "centre_eV": -3.07, "lower_mark_eV": -7.1, "upper_mark_eV": -0.8}, "B 2p": {"electrons_per_atom": 2.6, "centre_eV": -3.4, "lower_mark_eV": -5.8, "upper_mark_eV": -1.9}, "Sb 5s": {"electrons_per_atom": 1.5, "centre_eV": -10.22, "lower_mark_eV": -12.2, "upper_mark_eV": -5.9}, "Sb 5p": {"electrons_per_atom": 3.5, "centre_eV": -3.77, "lower_mark_eV": -7.0, "upper_mark_eV": -1.0}}, "states_at_the_fermi_level_per_eV_per_atom": 0.27, "mean_states_per_eV_per_atom_in_ranges_from_the_fermi_level": {"−1.5 to 0 eV": 0.42, "−0.3 to 0 eV": 0.31, "0 to 0.3 eV": 0.23, "0 to 1.5 eV": 0.38}, "shares_at_the_fermi_level_percent": {"Ta 5d": 61, "Sb 5p": 25, "B 2p": 10, "Sb 5s": 2, "the rest": 3}, "states_at_the_fermi_level_per_eV_per_atom_of_its_element": {"Ta 5d": 0.33, "B 2p": 0.1, "Sb 5s": 0.019, "Sb 5p": 0.27}}, "structure": {"cell": {"a": 3.439, "c": 12.758}, "sites": [["Ta", "4f", "1/3", "2/3", 0.5888], ["B", "2a", 0, 0, 0], ["Sb", "2c", "1/3", "2/3", 0.25]], "relaxed_in": "r²SCAN", "starting_structure": "a calculated one from the Open Quantum Materials Database"}, "ground_state": {"method": "r²SCAN", "program": "our DFT code", "energy_above_hull_meV_per_atom": 93, "magnetic_order": "none"}, "notes_on_the_results": {"notes": ["Within 1.5 eV of the Fermi level the density of states, per eV and atom and averaged over about 0.1 eV, is highest (0.52) at +0.85 eV. Within 1.5 eV of the Fermi level it is lowest (0.23) at +0.20 eV."]}, "run_times": {"this_property": ["Our DFT code, r²SCAN single point with density of states (8 atoms, 432 k-points, 2,904-point k-mesh for the density of states): 55 s on 4 vCPUs (Intel Xeon)."]}}